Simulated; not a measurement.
{"formula": "AlP", "space_group": "P6_3/mmc", "property": "relaxed structure and formation energy", "method": {"name": "r²SCAN", "program": "dft", "known_error": "On compounds other than oxides and halides in our tests, it missed measured formation enthalpies by 0.06 eV per atom and volumes by 1.6% on average. Its competing phases and elements may have used one too. Put on one zero, their energies agreed within 0.13 meV per atom in nine of ten, but about one magnetic run in fifty ended in another state."}, "notes": ["A learned potential took the relaxation's first steps, and DFT finished it. No distortion of lower symmetry was looked for, except any that an order of spins or orbitals brings, so the crystal may be unstable against one.", "The hull is built from a list of measured and predicted phases of these elements, in the same method. Most of those were relaxed by a learned potential and then loosely by DFT, which in a few left the potential's cell as it was.", "The states at the Fermi level are averaged over about 0.1 eV.", "The formation energy is relative to fcc Al and black P (measured enthalpies usually start from red P or else from white P, which lies higher)."], "structure": {"cell": {"a": 3.598, "c": 5.705}, "sites": [["Al", "2a", 0, 0, 0], ["P", "2c", "1/3", "2/3", 0.25]], "relaxed_in": "r²SCAN", "before_relaxation": {"source": "a calculated one from the Materials Cloud three-dimensional crystals database, as copied in the data set Massive Atomic Diversity", "space_group": "P6_3/mmc", "cell": {"a": 3.583, "c": 5.717}, "sites": [["Al", "2a", 0, 0, 0], ["P", "2c", "1/3", "2/3", 0.25]]}}, "values": {"formation_energy_eV_per_atom": -0.436, "energy_above_hull_meV_per_atom": 309, "cohesive_energy_eV_per_atom": 3.92, "band_gap_eV": 0.0, "states_at_fermi_level_per_eV_per_atom": 0.1, "unenhanced_sommerfeld_coefficient_mJ_per_K2_per_mol_of_atoms": 0.23, "density_g_per_cm3": 3.01, "volume_Å3_per_atom": 15.99, "magnetic_order": "none", "dimensions_of_bonding": 3, "is_polar": false, "nearest_neighbours_Å": {"Al–P": 2.52}, "neighbours": {"Al": "6 P at 2.52 Å and 2 Al at 2.85 Å [AlP₆ octahedron]", "P": "6 Al at 2.52 Å"}, "lowest_mixture_of_other_formulas": [{"formula": "AlP3", "space_group": "R-3m", "share_of_atoms": 0.667, "formation_energy_eV_per_atom": -0.237, "structure_is_by_analogy": true}, {"formula": "Al", "share_of_atoms": 0.333}], "energy_above_that_mixture_meV_per_atom": -278}, "measured": ["Measured on AlP (F-43m): band gap 2.45 eV (300 K, indirect absorption edge).", "Measured on AlP (phase not stated): band gap 2.45 eV (approximate).", "Measured on AlP (F-43m): band gap 2.45 eV (300 K, indirect).", "Measured on AlP (zincblende, F-43m): cohesive energy 4.21 eV per atom.", "Measured on AlP (zincblende, F-43m): cohesive energy 4.2 eV per atom.", "Measured on AlP (F-43m): cohesive energy 4.26 eV per atom (bulk 3D crystal).", "Measured on AlP (cubic, F-43m): density 2.4 g/cm³ (300 K).", "Measured on AlP (F-43m): density 2.42 g/cm³.", "Measured on AlP (zinc blende, F-43m): formation enthalpy -167 kJ/mol (298 K).", "Measured on AlP (F-43m): formation enthalpy -166.5 kJ/mol (single crystal, 298 K).", "Measured on AlP (cubic, F-43m): formation enthalpy -164.4 kJ/mol (298 K)."], "notes_on_the_results": {"notes": ["Through its 6 P, Al shares faces with 2 Al, edges with 6 Al, and corners with 12 Al (Al–P–Al 131°).", "The crystal lies 309 meV per atom above another structure of this formula, a measured one (COD 9008831) in space group F-43m. That structure has a formation energy of −0.746 eV per atom and 20.5 Å³ per atom, and is listed with 2 atoms in its primitive cell. On its own mesh of k-points, that structure's gap is 1.9 eV in r²SCAN.", "No moments survive from a start with parallel spins.", "Its electrons could fill whole bands, but these overlap the next by at least 1.78 eV."]}, "run_times": {"relaxation_and_ground_state": ["r²SCAN single point, 3 runs (4 atoms): from 3 s (600 k-points, light settings) to 5 s (196 k-points, spin-polarised) on 4 vCPUs (AMD EPYC), summing to 12 s.", "r²SCAN relaxation (4 atoms, 847 k-points, 5 steps): 7 s on 4 vCPUs (AMD EPYC).", "r²SCAN relaxation (4 atoms, 4,332 k-points, 5 steps): 6 s on 16 vCPUs (AMD EPYC).", "r²SCAN single point with band energies (4 atoms, 847 k-points, bands at 259 k-points): 5 s on 4 vCPUs (AMD EPYC).", "Together these used 3.2 vCPU-minutes."]}}